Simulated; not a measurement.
{"property": "adsorption energy", "adsorbate": "HCl", "adsorbate_name": "hydrogen chloride", "adsorbate_formula": "HCl", "surface": "bare Ru(0001)", "series": ["Adsorption of the hydrides of Si, P, S and Cl on bare Ru(0001), changing the element", "Adsorption of the hydrogen halides on bare Ru(0001), changing the halogen", "Adsorption of chlorinating gases on bare Ru(0001), changing the gas", "Adsorption of HCl on the close-packed faces of bare metals, changing the metal", "Adsorption of HCl on the metals, nitrides and oxides that meet in selective deposition, changing the surface", "Adsorption of HCl on Ru(0001), changing how the surface is ended"], "definition": "The energy of the slab with one adsorbate, less those of the relaxed clean slab and the free adsorbate, so that a negative one means binding. It has no zero-point, thermal or spin–orbit term.", "method": "Plane-wave PAW DFT, with a dipole correction and Gaussian smearing of 0.2 eV, extrapolated to none. r²SCAN+rVV10 relaxed the slabs at a cutoff of 570 eV with a shifted 2×2 mesh, and their energies are single points with a shifted 3×3 mesh. rev-vdW-DF2, vdW-DF2 and RPBE each relaxed the lowest structure and its references again, with no search of its own (so a looser form may be lower in it) and with the slab scaled to its own lattice, at 510 eV (570 for vdW-DF2). The free adsorbate is in a box, at Γ with 0.01 eV of smearing. The DFT code's cutoffs are the middle of a smooth edge, and its single points have its search for lower electronic states. The slab's runs have no spin.", "slab": "The slab was cut from the bulk crystal, with 4 atomic layers. The lowest 2 are held at the bulk's places. Its cell has 64 Ru, and one adsorbate on one side, which is 0.99 per nm².", "search": "The learned potential PET-MAD with D3 and another learned potential proposed poses from 208 starts and 32 further moves. DFT took a few steps in 12 trials, and went on to relax 5. The search was for the whole molecule, and didn't look for its reactions, whose products may lie much lower. Starts were put in contact, so a barrier may lie between the gas and a structure here.", "known_errors": "Against 16 measured energies of NH₃ and small organic molecules on Cu, Ag, Au and Pt, r²SCAN+rVV10 failed our check. It missed them by 0.22 eV on average (31% of their mean), always binding too strongly, and changes between like cases by 0.22 eV (42%). The other methods' errors in the energies were 11% in rev-vdW-DF2, 34% in vdW-DF2 and 55% in RPBE (4 cases). None of those adsorbates had Cl. Against the RPA on its own structures, on Cu, Ru, Mo and TiN, r²SCAN+rVV10 bound molecules more strongly by 0.42 eV on average (44%, in 38 cases), and atoms and radicals by 0.45 eV (12%, in 17). rev-vdW-DF2 did so by 21% and 13%. In 70 random cases, two searches that were at least as thorough as this one differed by over 0.05 eV in five (by up to 1.2 eV, or about 50%), and in a sixth only one of them found a minimum with the molecule whole. So a lower structure is missed in a few per cent or more. In 25 cases, 1.3 to 2 times the area moved the energy by 0.02 eV on average (1%), and 0.19 at most. On ten metallic faces two more held layers moved CO's and O's energies by 0.06 eV on average (2%), and by 0.13 at most.", "adsorption_energy_eV": {"r²SCAN+rVV10": -0.46, "rev-vdW-DF2": -0.36, "vdW-DF2": -0.2, "RPBE": -0.03}, "agreement": "The 4 functionals agree on the sign. They span 0.43 eV, or 93% of r²SCAN+rVV10's value.", "lower_product_from_another_start": {"about": "So in r²SCAN+rVV10 the whole adsorbate is at best metastable. The barrier to this wasn't calculated and may be high, and other products may lie lower.", "binding": "It is split into Cl (bonded to the surface's Ru) and H (bonded to the surface's Ru). Within the adsorbate 1 Cl–H bond opened.", "energy_from_the_same_zero_eV": {"r²SCAN+rVV10": -2.61, "rev-vdW-DF2": -2.37, "vdW-DF2": -1.78, "RPBE": -1.74}}, "in_r²SCAN+rVV10": {"geometry": {"about": "A bond here is a distance within 0.4 Å of the sum of two covalent radii, or 0.3 Å with H.", "binding": "Its Cl is bonded to 1 Ru of the surface.", "bonds_to_the_surface": {"adsorbate Cl to surface Ru": {"ang": [2.57], "bond_index_ICOBI": [0.21]}}, "height_of_its_lowest_Cl_over_the_outermost_Ru_ang": 2.61, "its_most_changed_bonds_free_and_adsorbed_ang": {"Cl–H": [[1.278, 1.296]]}, "largest_move_in_the_slab_but_for_H_ang": {"Ru": 0.04}, "shortest_distance_to_its_periodic_images_ang": 9.69}, "parts_of_the_energy_eV": {"straining_the_slab": 0.04, "straining_the_adsorbate": 0.0, "joining_the_two_in_those_shapes": -0.5}, "rVV10's_term_within_the_whole_eV": -0.2, "bader_charges_e": {"net_on_the_adsorbate's_atoms": 0.03, "at_its_closest_bonds_before_and_after": {"adsorbate Cl": [-0.29, -0.28], "surface Ru": [-0.06, 0.03]}}, "dipole_of_the_free_adsorbate_debye": 1.12, "work_function_clean_and_covered_eV": [5.15, 4.67], "d_band_centre_of_the_clean_site_from_the_fermi_level_eV": {"Ru": -1.59}, "vibrations": {"about": "Harmonic and unscaled. The slab is fixed but for atoms bonded to the adsorbate (unless 6.5 or more times as heavy as their partner), so some modes are partly the slab's. The zero-point change is with all of it fixed. The adsorbed list has only modes with over 12% of their kinetic energy on the adsorbate. Modes against the surface are rough, and those under 100 cm⁻¹ aren't listed.", "free_per_cm": [2974], "adsorbed_per_cm": [2745, 355, 190, 125, 102], "change_of_zero_point_energy_on_adsorption_eV": 0.03}, "structure": {"about": "In Å, from the slab's nearest atom, with z along the outward normal.", "cell_ang": [[10.788, 0.0, 0.0], [-5.394, 9.343, 0.0], [0.0, 0.0, 23.0]], "adsorbate": ["Cl -0.04 0.02 2.57", "H -1.14 0.68 2.71"], "nearest_atoms_of_the_slab": ["Ru 0.00 0.00 0.00", "Ru -1.37 2.36 -0.05", "Ru -2.73 0.01 -0.05", "Ru 1.36 2.36 -0.05", "Ru -1.36 -2.36 -0.05", "Ru 2.72 0.00 -0.05", "Ru 1.36 -2.35 -0.05", "Ru -4.04 2.33 -0.04", "Ru -1.35 0.78 -2.09", "Ru 1.35 0.78 -2.09"]}}, "as_the_other_functionals_relaxed_it": {"rev-vdW-DF2": {"lattice_longer_by_percent": 0.5, "bond_from_its_Cl_to_Ru_ang": 2.58}, "vdW-DF2": {"lattice_longer_by_percent": 3.6, "binding": "Its Cl is near enough to the surface's Ru for a long or partial bond.", "distance_from_its_Cl_to_Ru_ang": 3.0}, "RPBE": {"lattice_longer_by_percent": 1.4, "binding": "No atom of it is within bonding distance of the surface, and it has no ordinary hydrogen bond.", "distance_from_its_H_to_Ru_ang": 3.36}}, "orbital_levels_from_the_vacuum_eV": {"about": "An empty level within 1.2 eV of the vacuum is left out.", "r²SCAN+rVV10": {"free_adsorbate": {"highest_filled": -8.34}}}, "runs_below": "They are those on the slab with its adsorbate, and any that ran out of memory. The references' had like inputs, and are left out with their warnings. The first steps were stopped after six on purpose, which the DFT code can call a failure.", "run_times": ["relaxations with a learned potential, and not DFT, 2 runs (66 atoms): 1 to 14 s each on one shared H100.", "anneals by molecular dynamics, and relaxations with a learned potential, and not DFT (66 atoms): 25 s on one shared H100.", "search for poses with the learned potential PET-MAD-S 1.6.0 and D3 (66 atoms): 498 s on 16 vCPUs (AMD EPYC).", "r²SCAN+rVV10 first steps from several poses in the DFT code, 4 runs (66 atoms): 148 to 494 s each on 8 vCPUs (AMD EPYC).", "r²SCAN+rVV10 relaxation, 4 runs (66 atoms): 156 to 345 s each on 8 vCPUs (AMD EPYC).", "r²SCAN+rVV10 forces at displaced structures, for vibrations, in the DFT code (66 atoms): 724 s on 8 vCPUs (AMD EPYC).", "r²SCAN+rVV10 single point, 2 runs (66 atoms): 220 to 375 s each on 8 vCPUs (AMD EPYC).", "rev-vdW-DF2 relaxation, 2 runs (66 atoms): 59 to 71 s each on 8 vCPUs (AMD EPYC).", "rev-vdW-DF2 single point, 2 runs (66 atoms): 52 to 56 s each on 8 vCPUs (AMD EPYC).", "vdW-DF2 relaxation, 2 runs (66 atoms): 96 to 122 s each on 8 vCPUs (AMD EPYC).", "vdW-DF2 single point, 2 runs (66 atoms): 71 to 77 s each on 8 vCPUs (AMD EPYC).", "RPBE relaxation, 2 runs (66 atoms): 63 to 241 s each on 8 vCPUs (AMD EPYC).", "RPBE single point, 2 runs (66 atoms): 59 to 63 s each on 8 vCPUs (AMD EPYC)."]}